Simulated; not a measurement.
{"property": "hyperfine couplings of a paramagnetic defect, as ESR and ENDOR would see them", "host": "α-Al₂O₃", "formula": "Al2O3", "defect": "Bi on a site of Al", "symbol": "Bi_Al", "charge": -1, "spin_S": "1/2", "method": "Every coupling is calculated by DFT, and not measured, in the plane-wave PAW program VASP 6.6.1 (a patched build), with the tensors as in Szász, Hornos, Marsman and Gali (Phys. Rev. B 88, 075202). Each is under its method's name: the screened hybrid HSE06; DD-PBE0, an unscreened hybrid with a share of 1/ε∞ = 0.322 of exact exchange (with ε∞ from r²SCAN in our DFT code); the meta-GGA r²SCAN; or the GGA PBEsol. With less exact exchange a trapped carrier tends to spread further. The cell has 190 sites, on r²SCAN's lattice from our DFT code, with the Γ point alone, a cutoff of 400 eV and the PAW files Al_GW, Bi_d and O. The starting structure and the spin came from an earlier search over sites, shapes and spins, in r²SCAN and HSE06 in our DFT code. HSE06 relaxed it at that spin, aiming at forces under 0.05 eV/Å. Each method was then made self-consistent at that one structure and spin, from HSE06's orbitals. The contact term includes VASP's perturbative term for the core's polarisation at O, which VASP finds with a GGA's potential in every method. It leaves out the frozen core's polarisation at Al and Bi. No quadrupole coupling is given for Bi, as the field gradient there depends too much on the PAW file or on spin–orbit coupling. The calculation is scalar-relativistic, with no spin–orbit coupling, and so has no g shift and no orbital term. It has no vibrations either. Nuclear spins, moments and abundances are from EasySpin's table, after Stone (IAEA INDC(NDS)-0658 and 0650).", "lab_check": "For nuclei other than transition-metal guests' own, the method passed its check against 73 measured couplings of 45 centres: HSE06's median error in a coupling's size was 7%, with 65 within 30%. DD-PBE0's was 7%, r²SCAN's 10% and PBEsol's 19%. HSE06's median error in 16 measured quadrupole couplings' sizes was 8%, and 58 of 71 centres had the point group of their source's model. Signs weren't checked, and many of the measured values were read from abstracts or from others' tables. Another 8 measured centres have no finished calculation.", "known_error": "In tests in HSE06 on a few centres, the largest coupling of the atom with the most spin changed by up to 7% in a cell twice as large (5 centres, in SiC, AlN, Si₃N₄ and HfO₂), by up to 3% with a higher cutoff and finer grids (9 centres), and by under 1% when relaxed further (10). In the first two of those tests, weaker couplings changed by up to 11% and 6%. All of those were at the Γ point. For five more centres in smaller cells of InGaZnO₄, In₂O₃ and ZnO, three of them at a mean-value point, the higher cutoff and finer grids changed none by over 4%. In narrower gaps the spin reaches further, and the errors are larger: for Se⁺ in Si, in PBEsol, 512 sites on a mesh changed the nearest Si's coupling by about 20%, and a weaker one by over a factor of two. Each PAW file was tested on a few small radicals or free ions, against all-electron X2C in PySCF in the same functional, with the coupling's operator by our own code. Each isotope below has VASP's error in a for the worst test with s-like spin, and for the worst with pure p or d spin, whose a comes from polarisation alone, where there was such a test. Those errors are percentages of the all-electron HSE06 value, and a positive one lies on the side away from zero. With p or d spin, much of r²SCAN's and PBEsol's difference from HSE06 in a is this error in the core's treatment, so b and the atoms' spins compare the functionals more fairly. The field gradients weren't tested in that way. Quadrupole couplings of B, Zn, Ga, Ge and In may be somewhat off. Searching 47 defects again, with three times the random moves, found a state that was over 0.1 eV lower at 5 of their 154 stable charges (3%), all in oxides.", "definitions": "Couplings are for H = S·A·I, with the state's whole spin S, and include the sign of the isotope's magnetic moment. The isotropic part a is the contact term. The axial part b is half of the dipolar principal value of largest size, so an axial tensor has a + 2b along its axis and a − b across it. At g = 2, 28.0 MHz splits a line by 1 mT. Vzz is the electric field gradient's principal value of largest size, and η is |Vxx − Vyy|/|Vzz|. In the methods other than HSE06, b and Vzz are from the principal values whose axes lie nearest to HSE06's. An atom's spin is the net spin, in electrons, of all the space that is nearer to it than to any other atom, so a vacancy's is shared among its neighbours. The parts by angular momentum are those within its PAW sphere, which misses much of a diffuse orbital and can take in some of a neighbour's. Places are in Å from the defect's middle. They and the axes are in the Cartesian frame of the primitive cell below. A small v is a vacancy.", "notes": ["The quadrupole coupling of Al may be somewhat too small, through its PAW file."], "structure_in_HSE06": {"in_words": "One Bi lies 0.60 Å from a 6-fold site of Al, with 6 O at 2.14 to 2.60 Å.", "atoms_as_element_x_y_z_spin": ["Bi 0.00 0.00 0.00 0.49", "O -0.96 1.89 0.26 0.03", "O 2.12 -0.11 0.26 0.03", "O -1.16 -1.78 0.26 0.03"]}, "spin_on_all_atoms_by_element": {"HSE06": {"Al": 0.05, "Bi": 0.49, "O": 0.46}, "DD-PBE0": {"Al": 0.04, "Bi": 0.5, "O": 0.46}, "r²SCAN": {"Al": 0.05, "Bi": 0.49, "O": 0.46}, "PBEsol": {"Al": 0.06, "Bi": 0.45, "O": 0.48}}, "isotopes": {"²⁰⁹Bi": {"I": "9/2", "γ/2π_MHz/T": 6.962, "Q_barn": -0.516, "natural_abundance_percent": 100.0, "tests_on_radicals": {"with s-like spin": {"all_electron_a_in_HSE06_MHz": 4787, "VASP's_error_percent": {"HSE06": 11, "r²SCAN": 16, "PBEsol": 15}}, "with pure p spin": {"all_electron_a_in_HSE06_MHz": -1416, "VASP's_error_percent": {"HSE06": 11, "r²SCAN": 11, "PBEsol": 9}}, "VASP's_error_in_b_in_HSE06_percent": 3}}, "¹⁷O": {"I": "5/2", "γ/2π_MHz/T": -5.774, "Q_barn": -0.0256, "natural_abundance_percent": 0.038, "tests_on_radicals": {"with s-like spin": {"all_electron_a_in_HSE06_MHz": -275, "VASP's_error_percent": {"HSE06": 3, "r²SCAN": 15, "PBEsol": 6}}, "with pure p spin": {"all_electron_a_in_HSE06_MHz": -58.8, "VASP's_error_percent": {"HSE06": 5, "r²SCAN": 69, "PBEsol": 19}}, "VASP's_error_in_b_in_HSE06_percent": 2}}, "²⁷Al": {"I": "5/2", "γ/2π_MHz/T": 11.103, "Q_barn": 0.1466, "natural_abundance_percent": 100.0, "tests_on_radicals": {"with s-like spin": {"all_electron_a_in_HSE06_MHz": 640, "VASP's_error_percent": {"HSE06": -1, "r²SCAN": -5, "PBEsol": 0}}, "with pure p spin": {"all_electron_a_in_HSE06_MHz": -118, "VASP's_error_percent": {"HSE06": 4, "r²SCAN": 11, "PBEsol": -4}}, "VASP's_error_in_b_in_HSE06_percent": 0}}}, "about_the_shells": "No symmetry was imposed on the runs. The approximate point group has those of the crystal's operations that keep the nearby atoms within 0.07 Å (0.2 Å in a flexible network, if its bonds match), and the main spins and their couplings within 15%, in HSE06 or on a mesh if one was run. Spins and tensors are averaged over it, since the supercell and its k-point often have less symmetry than the defect. Where they split like nuclei by more than that, the group found is too low. A shell is the nuclei of one element that lie about as far from the defect's middle and whose principal values match within about 5% of the largest, by symmetry or by chance. Its values are their mean, and its place, neighbours and axis are those of one of them. Only the defect's own atoms, those with the most spin and the most strongly coupled are given, and none that lies nearly as close to the defect's image in the next cell. The values are for one frozen structure, whose spin can be gathered on fewer atoms than ESR finds. A real centre that hops or tunnels between like distortions shows their average, and one on another of the host's sites may differ.", "approximate_point_group": "C3", "shells": [{"nucleus": "²⁰⁹Bi", "count": 1, "role": "the defect's own and the one with the most spin in HSE06", "place_Å": "0.00 0.00 0.00", "neighbours": "3 O at 2.14 Å", "spin_on_each_atom": {"HSE06": 0.49, "DD-PBE0": 0.496, "r²SCAN": 0.489, "PBEsol": 0.452}, "spin_in_its_sphere_in_HSE06": {"s": 0.007, "p": 0.452, "d": 0.008}, "isotropic_a_MHz": {"HSE06": -1224, "DD-PBE0": -1303, "r²SCAN": -1551, "PBEsol": -500}, "axial_b_MHz": {"HSE06": 955, "DD-PBE0": 969, "r²SCAN": 966, "PBEsol": 878}, "principal_values_in_HSE06_MHz": [-2179, -2179, 685], "axis_of_b_in_HSE06": "0.00 0.00 1.00"}, {"nucleus": "¹⁷O", "count": 3, "place_Å": "-1.59 -0.06 -2.06", "from_the_nearest_atom_with_the_most_spin_Å": 2.6, "neighbours": "3 Al at 1.80 to 1.91 Å", "spin_on_each_atom": {"HSE06": 0.059, "DD-PBE0": 0.059, "r²SCAN": 0.06, "PBEsol": 0.06}, "spin_in_its_sphere_in_HSE06": {"s": 0.006, "p": 0.032}, "isotropic_a_MHz": {"HSE06": -53.7, "DD-PBE0": -54.7, "r²SCAN": -56.0, "PBEsol": -49.8}, "core's_part_of_a_in_HSE06_MHz": 5.02, "axial_b_MHz": {"HSE06": -7.18, "DD-PBE0": -7.25, "r²SCAN": -7.4, "PBEsol": -7.06}, "principal_values_in_HSE06_MHz": [-68.0, -46.5, -46.5], "axis_of_b_in_HSE06": "0.66 0.10 0.75", "quadrupole_coupling_eQVzz/h_MHz": {"HSE06": 3.07, "DD-PBE0": 3.1, "r²SCAN": 2.93, "PBEsol": 2.78}, "η_in_HSE06": 0.76}, {"nucleus": "¹⁷O", "count": 3, "place_Å": "0.94 1.42 2.41", "from_the_nearest_atom_with_the_most_spin_Å": 2.95, "neighbours": "4 Al at 1.88 to 2.00 Å", "spin_on_each_atom": {"HSE06": 0.059, "DD-PBE0": 0.059, "r²SCAN": 0.06, "PBEsol": 0.06}, "spin_in_its_sphere_in_HSE06": {"s": 0.006, "p": 0.023}, "isotropic_a_MHz": {"HSE06": -54.2, "DD-PBE0": -53.4, "r²SCAN": -58.3, "PBEsol": -60.5}, "core's_part_of_a_in_HSE06_MHz": 3.33, "axial_b_MHz": {"HSE06": -5.31, "DD-PBE0": -5.38, "r²SCAN": -5.64, "PBEsol": -5.11}, "principal_values_in_HSE06_MHz": [-64.8, -48.9, -48.8], "axis_of_b_in_HSE06": "0.38 0.68 0.62", "quadrupole_coupling_eQVzz/h_MHz": {"HSE06": 2.32, "DD-PBE0": 2.34, "r²SCAN": 2.24, "PBEsol": 2.14}, "η_in_HSE06": 0.38}, {"nucleus": "²⁷Al", "count": 3, "place_Å": "-2.38 1.38 3.75", "from_the_nearest_atom_with_the_most_spin_Å": 4.65, "neighbours": "6 O at 1.85 to 2.00 Å", "spin_on_each_atom": {"HSE06": 0.003, "DD-PBE0": 0.003, "r²SCAN": 0.003, "PBEsol": 0.004}, "spin_in_its_sphere_in_HSE06": {"s": 0.001, "p": 0.001}, "isotropic_a_MHz": {"HSE06": 7.74, "DD-PBE0": 6.91, "r²SCAN": 8.63, "PBEsol": 12.4}, "axial_b_MHz": {"HSE06": 0.62, "DD-PBE0": 0.6, "r²SCAN": 0.64, "PBEsol": 0.69}, "principal_values_in_HSE06_MHz": [8.97, 7.2, 7.03], "axis_of_b_in_HSE06": "-0.27 0.74 0.62", "quadrupole_coupling_eQVzz/h_MHz": {"HSE06": 2.75, "DD-PBE0": 2.78, "r²SCAN": 2.6, "PBEsol": 2.61}, "η_in_HSE06": 0.35}, {"nucleus": "¹⁷O", "count": 3, "place_Å": "-0.96 1.89 0.26", "from_the_nearest_atom_with_the_most_spin_Å": 2.14, "neighbours": "3 Al at 1.81 to 1.91 Å and 1 Bi at 2.14 Å", "spin_on_each_atom": {"HSE06": 0.028, "DD-PBE0": 0.028, "r²SCAN": 0.027, "PBEsol": 0.03}, "spin_in_its_sphere_in_HSE06": {"p": 0.009}, "isotropic_a_MHz": {"HSE06": 1.0, "DD-PBE0": 1.27, "r²SCAN": -0.95, "PBEsol": -0.13}, "core's_part_of_a_in_HSE06_MHz": 1.83, "axial_b_MHz": {"HSE06": -3.71, "DD-PBE0": -3.73, "r²SCAN": -3.75, "PBEsol": -3.55}, "principal_values_in_HSE06_MHz": [-6.41, 5.49, 3.93], "axis_of_b_in_HSE06": "0.16 -0.30 0.94", "quadrupole_coupling_eQVzz/h_MHz": {"HSE06": -2.28, "DD-PBE0": -2.32, "r²SCAN": -2.18, "PBEsol": -2.07}, "η_in_HSE06": 0.75}, {"nucleus": "²⁷Al", "count": 1, "place_Å": "0.00 0.00 -3.12", "from_the_nearest_atom_with_the_most_spin_Å": 3.12, "neighbours": "6 O at 1.91 to 1.93 Å", "spin_on_each_atom": {"HSE06": 0.0, "DD-PBE0": 0.0, "r²SCAN": -0.001, "PBEsol": 0.001}, "spin_in_its_sphere_in_HSE06": {"s": -0.001, "p": -0.001, "d": -0.001}, "isotropic_a_MHz": {"HSE06": -5.21, "DD-PBE0": -5.29, "r²SCAN": -5.72, "PBEsol": -4.44}, "axial_b_MHz": {"HSE06": 0.48, "DD-PBE0": 0.48, "r²SCAN": 0.44, "PBEsol": 0.52}, "principal_values_in_HSE06_MHz": [-5.69, -5.69, -4.24], "axis_of_b_in_HSE06": "0.00 0.00 1.00", "quadrupole_coupling_eQVzz/h_MHz": {"HSE06": 1.87, "DD-PBE0": 1.89, "r²SCAN": 1.73, "PBEsol": 1.78}, "η_in_HSE06": 0.0}, {"nucleus": "²⁷Al", "count": 3, "place_Å": "-2.39 1.37 -2.79", "from_the_nearest_atom_with_the_most_spin_Å": 3.92, "neighbours": "6 O at 1.80 to 1.99 Å", "spin_on_each_atom": {"HSE06": 0.002, "DD-PBE0": 0.002, "r²SCAN": 0.002, "PBEsol": 0.002}, "spin_in_its_sphere_in_HSE06": {"p": 0.001}, "isotropic_a_MHz": {"HSE06": 4.17, "DD-PBE0": 3.86, "r²SCAN": 4.27, "PBEsol": 4.82}, "axial_b_MHz": {"HSE06": 0.51, "DD-PBE0": 0.5, "r²SCAN": 0.51, "PBEsol": 0.55}, "principal_values_in_HSE06_MHz": [5.18, 3.87, 3.45], "axis_of_b_in_HSE06": "-0.33 0.90 -0.28", "quadrupole_coupling_eQVzz/h_MHz": {"HSE06": -5.22, "DD-PBE0": -5.27, "r²SCAN": -5.01, "PBEsol": -5.01}, "η_in_HSE06": 0.65}, {"nucleus": "²⁷Al", "count": 1, "place_Å": "0.00 0.00 3.20", "from_the_nearest_atom_with_the_most_spin_Å": 3.2, "neighbours": "6 O at 1.88 to 1.99 Å", "spin_on_each_atom": {"HSE06": 0.03, "DD-PBE0": 0.029, "r²SCAN": 0.03, "PBEsol": 0.033}, "spin_in_its_sphere_in_HSE06": {"p": 0.001, "d": 0.002}, "isotropic_a_MHz": {"HSE06": 0.45, "DD-PBE0": -1.68, "r²SCAN": 1.21, "PBEsol": 13.0}, "axial_b_MHz": {"HSE06": 2.15, "DD-PBE0": 2.08, "r²SCAN": 2.14, "PBEsol": 2.38}, "principal_values_in_HSE06_MHz": [4.75, -1.7, -1.7], "axis_of_b_in_HSE06": "0.00 0.00 1.00", "quadrupole_coupling_eQVzz/h_MHz": {"HSE06": 2.25, "DD-PBE0": 2.31, "r²SCAN": 2.11, "PBEsol": 2.01}, "η_in_HSE06": 0.0}], "agreement_between_methods": {"about": "Each is against HSE06. The overlap is 1 − Σ|s − s′|/Σ(|s| + |s′|) over all atoms, and is 1 where their spins are the same. The counts and the mean are over the shells above that have a principal value of 5 MHz or more in HSE06, and the mean is of the changes' sizes, in the principal value whose axis lies nearest to that of HSE06's largest.", "DD-PBE0": {"overlap_of_the_atoms'_spins": 0.99, "shells_with_the_same_sign_of_a": "7 of 7", "same_strongest_shell": true, "mean_change_in_the_largest_principal_value_percent": 4}, "r²SCAN": {"overlap_of_the_atoms'_spins": 0.99, "shells_with_the_same_sign_of_a": "6 of 7", "same_strongest_shell": true, "mean_change_in_the_largest_principal_value_percent": 11}, "PBEsol": {"overlap_of_the_atoms'_spins": 0.96, "shells_with_the_same_sign_of_a": "6 of 7", "same_strongest_shell": true, "mean_change_in_the_largest_principal_value_percent": 21}}, "host_crystal": {"space_group": "R-3c", "primitive_cell_Å": ["-4.7596 0.0000 0.0000", "2.3798 -4.1219 0.0000", "-2.3798 1.3740 4.3321"], "supercell_matrix": [[-2, -3, -1], [0, 2, -1], [3, 0, -1]], "nearest_image_Å": 12.7}, "run_times": ["a rough start in PBEsol or PBEsol+U, an HSE06 relaxation, and the couplings in HSE06 and then in the three other methods, in VASP (190 atoms): 4,226 s on 16 vCPUs (AMD EPYC)."]}